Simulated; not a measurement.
{"formula": "Ba2GaSn3", "space_group": "Pmm2", "property": "electric field gradients and quadrupole couplings", "method": {"name": "r²SCAN", "program": "dft", "known_error": "In our tests on 74 crystals, 83 quadrupole couplings of various elements lay typically 10% from the measured ones, and within 25% four times in five, though small ones can be far off."}, "notes": ["The gradients are for atoms at rest. Vzz is the tensor's principal value of largest size. A coupling is the size of eQVzz/h, for the isotope's tabulated quadrupole moment Q (Stone, IAEA, INDC(NDS)-0833, 2021). A site's number counts its element's sites in the structure's order.", "Spin–orbit coupling is left out, which can move the gradients at and beside Sn. In our tests it moved some heavy elements' by next to nothing, and Bi's in Bi₂Se₃ by over half."], "caution": "Some of these results are doubtful; see the notes after them.", "structure": {"cell": {"a": 4.671, "b": 5.071, "c": 8.639}, "sites": [["Ba", "1a", 0, 0, 0], ["Ba", "1c", 0.5, 0, 0.4961], ["Ga", "1b", 0, 0.5, 0.6648], ["Sn", "1b", 0, 0.5, 0.3526], ["Sn", "1d", 0.5, 0.5, 0.1593], ["Sn", "1d", 0.5, 0.5, 0.8157]], "relaxed_in": "r²SCAN", "starting_structure": "a calculated one from the Alexandria database"}, "values": {"sites": {"Ba1": {"Vzz_1e21_V_per_m2": -2.63, "asymmetry": 0.75, "isotope": "137Ba", "quadrupole_coupling_size_MHz": 15.0, "highest_NQR_line_MHz": 8.19}, "Ba2": {"Vzz_1e21_V_per_m2": -2.13, "asymmetry": 0.42, "isotope": "137Ba", "quadrupole_coupling_size_MHz": 12.2, "highest_NQR_line_MHz": 6.26}, "Ga": {"Vzz_1e21_V_per_m2": -2.25, "asymmetry": 0.66, "Vzz_axis": "along a", "isotope": "69Ga", "quadrupole_coupling_size_MHz": 9.31, "highest_NQR_line_MHz": 4.98}, "Sn1": {"Vzz_1e21_V_per_m2": -14.3, "asymmetry": 0.27}, "Sn2": {"Vzz_1e21_V_per_m2": -16.5, "asymmetry": 0.39}, "Sn3": {"Vzz_1e21_V_per_m2": 12.1, "asymmetry": 0.96}}}, "ground_state": {"method": "r²SCAN", "program": "dft", "energy_above_hull_meV_per_atom": 81, "magnetic_order": "none"}, "notes_on_the_results": {"notes": ["By Löwdin's projections, Ga's p orbital along the axis of Vzz holds 0.73 electrons, and the two across it 0.74 each on average. These counts move charge from anions to cations, so they compare only between sites with like neighbours, and to about 0.03 electron. In our tests an imbalance of under 0.2 electron followed the gradient poorly.", "At Ba1, Ba2, Sn1, Sn2 and Sn3, a coarser mesh of k-points may change the gradient by up to a quarter, or by 0.04 × 10²¹ V/m² where it is small.", "Where the asymmetry is near 1, Vzz's sign and axis say little.", "The remaining notes are on the crystal's structure and ground state.", "Another structure of this formula, one from Alexandria in space group Cm, lies 62 meV per atom below the crystal."]}, "run_times": {"this_property": ["r²SCAN single point with electric field gradients (6 atoms, 1,920 k-points): 30 s on 16 vCPUs (Intel Xeon).", "r²SCAN single point with electric field gradients (6 atoms, 900 k-points): 78 s on 4 vCPUs (Intel Xeon).", "r²SCAN single point (6 atoms, 432 k-points): 29 s on 4 vCPUs (Intel Xeon).", "Together these used 15 vCPU-minutes."]}}